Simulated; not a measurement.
{"formula": "SrAuIn2Ge", "space_group": "I4mm", "property": "relaxed structure and formation energy", "method": {"name": "r²SCAN", "program": "our DFT code", "known_error": "On alloys and other crystals with few anions or none in our tests, it missed measured formation enthalpies by 0.05 eV per atom and volumes by 1.5% on average. Its competing phases and elements may have used any of our builds. Put on one zero, their energies agreed within 0.13 meV per atom in nine of ten, but about one magnetic run in fifty ended in another state."}, "notes": ["A learned potential took the relaxation's first steps, and DFT finished it. No distortion of lower symmetry was looked for, except any that an order of spins or orbitals brings, so the crystal may be unstable against one.", "The values with spin–orbit coupling rest on a further run, with no atom moved. All the others leave it out. In our tests on six compounds, our DFT code and VASP differed by 0.01 eV per atom on average in the coupling's effect on the formation energy.", "The hull is built from a list of measured and predicted phases of these elements, in the same method. Most of those were relaxed by a learned potential and then loosely by DFT, which in a few left the potential's cell as it was.", "In our tests the cohesive energies of 22 transition metals missed by 0.4 eV per atom on average, and a compound carries its elements' errors in proportion.", "The states at the Fermi level are averaged over about 0.1 eV.", "The formation energy is relative to fcc Sr (ferromagnetic in r²SCAN, unlike the real metal; the moments lower that metal by about 8 meV per Sr atom), fcc Au, tetragonal In and diamond Ge.", "Our list of phases has no other structure of this formula, so none was compared."], "values": {"formation_energy_eV_per_atom": -0.556, "energy_above_hull_meV_per_atom": 0, "cohesive_energy_eV_per_atom": 3.33, "band_gap_eV": 0.0, "states_at_fermi_level_per_eV_per_atom": 0.21, "unenhanced_sommerfeld_coefficient_mJ_per_K2_per_mol_of_atoms": 0.5, "density_g_per_cm3": 7.9, "volume_Å3_per_atom": 24.66, "magnetic_order": "none", "formation_energy_with_spin_orbit_eV_per_atom": -0.567, "band_gap_with_spin_orbit_eV": 0.0, "states_at_fermi_level_with_spin_orbit_per_eV_per_atom": 0.22, "dimensions_of_bonding": 3, "is_polar": true, "nearest_neighbours_Å": {"Au–Ge": 2.52, "Au–In": 2.8, "Sr–Ge": 3.43}, "neighbours": {"Sr": "4 Ge at 3.43 Å, 4 Au at 3.49 Å and 8 In (4 at 3.74 and 4 at 3.75 Å)", "Au": "1 Ge at 2.52 Å, 4 In at 2.80 Å and 4 Sr at 3.49 Å", "In": "2 Au at 2.80 Å, 2 Ge at 2.90 Å, 4 In at 3.22 Å and 4 Sr (2 at 3.74 and 2 at 3.75 Å) [distorted cuboctahedron]", "Ge": "1 Au at 2.52 Å, 4 In at 2.90 Å and 4 Sr at 3.43 Å"}, "lowest_mixture_of_other_formulas": [{"formula": "SrAuIn3", "space_group": "I4mm", "share_of_atoms": 0.364, "formation_energy_eV_per_atom": -0.565, "structure_is_from": "the Materials Project"}, {"formula": "Sr2AuGe3", "space_group": "Fmmm", "share_of_atoms": 0.327, "formation_energy_eV_per_atom": -0.722, "structure_is_from": "OQMD"}, {"formula": "AuIn2", "space_group": "Fm-3m", "share_of_atoms": 0.218, "formation_energy_eV_per_atom": -0.312, "structure_is_from": "the Materials Project"}, {"formula": "SrIn2Ge2", "space_group": "P-3m1", "share_of_atoms": 0.091, "formation_energy_eV_per_atom": -0.412, "structure_is_by_analogy": true}], "energy_above_that_mixture_meV_per_atom": -8}, "structure": {"cell": {"a": 4.555, "c": 11.886}, "sites": [["Sr", "2a", 0, 0, 0], ["Au", "2a", 0, 0, 0.3876], ["In", "4b", 0, 0.5, 0.2503], ["Ge", "2a", 0, 0, 0.5999]], "relaxed_in": "r²SCAN", "before_relaxation": {"source": "a guess, made by putting other elements into another crystal's structure, and relaxing or resizing it with learned potentials", "space_group": "I4mm", "cell": {"a": 4.565, "c": 11.781}, "sites": [["Sr", "2a", 0, 0, 0], ["Au", "2a", 0, 0, 0.3861], ["In", "4b", 0, 0.5, 0.2499], ["Ge", "2a", 0, 0, 0.6013]]}}, "notes_on_the_results": {"notes": ["The relaxed crystal is itself among the listed phases, one built by analogy with a form of BaAuIn₂Ge.", "No moments survive from a start with parallel spins."]}, "run_times": {"relaxation_and_ground_state": ["The learned potential PET-MAD, first guess at the structure, which DFT may not use (5 atoms): 9 s on 4 vCPUs (AMD EPYC).", "Our DFT code, r²SCAN single point, 4 runs (5 atoms): from 8 s (243 k-points, light settings) to 19 s (864 k-points) on 4 vCPUs (AMD EPYC), summing to 45 s.", "Our DFT code, r²SCAN relaxation (5 atoms, 288 k-points, 5 steps): 16 s on 4 vCPUs (AMD EPYC).", "Our DFT code, r²SCAN relaxation (5 atoms, 864 k-points, 5 steps): 11 s on 16 vCPUs (AMD EPYC).", "Our DFT code, r²SCAN single point with band energies (5 atoms, 400 k-points, bands at 153 k-points): 24 s on 4 vCPUs (AMD EPYC).", "Our DFT code, r²SCAN single point with density of states (5 atoms, 147 k-points, 1,176-point k-mesh for the density of states): 16 s on 4 vCPUs (AMD EPYC).", "Our DFT code, r²SCAN+SOC single point with density of states (5 atoms, 147 k-points, 1,176-point k-mesh for the density of states): 15 s on 16 vCPUs (AMD EPYC).", "Together these used 14 vCPU-minutes."]}}